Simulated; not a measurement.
{"formula": "Sr6NbO8", "space_group": "Fm-3m", "property": "surface energy and band edges", "of": {"face": "(1 1 1)", "terminations": ["half a plane of Sr, with O at 1.46 Å beneath it as cut", "half a plane of Sr, with O at 1.46 Å beneath it as cut"]}, "method": {"name": "r²SCAN on a slab, with HSE06 for the band edges that are marked so", "program": "dft", "known_error": "Magnets with a gap are untested, and on ten faces of other crystals ionisation energies were on average 0.8 eV too low in r²SCAN and 0.4 eV off in HSE06, and up to 1.7 and 1.1 too low."}, "notes": ["The slab was started in the crystal's magnetic order, and no other was tried at the face.", "The band edges given are the crystal's own.", "The surface stress is rough: in our test on one face of a metal, it went from 0.8 to 1.9 N/m with the mesh and the thickness.", "The moments are sizes, for each element's outermost atoms, however deep those lie. Each is within a sphere whose radius is about 0.4 of its atom's shortest bond, so a change in that bond at the face changes the value by that alone.", "The cut leaves half of one plane on each side, and a face that ends in a whole plane can have very different values.", "The cut breaks 20.4 Sr–O (2.51 to 2.58 Å) bonds per nm², for the two new faces together.", "The slab's two sides end in the same planes, but their atoms may lie differently, so its energy and stress are their means, and any pair of numbers has one for each.", "The slab's atoms weren't shaken in DFT, so any distortion that orders the orbitals at the face may have been missed. In our tests with a U on six faces whose ions have a choice of orbitals, shaking lowered two surface energies, by 12 and 23%.", "The slab is bare and stoichiometric. A learned potential (PET-OMat) chose its cut and starting positions, from which r²SCAN relaxed it, with its middle held. A reconstruction may have been missed.", "The remaining notes are on the crystal's structure and ground state.", "r²SCAN can choose the wrong magnetic order, or give one to a crystal that really has none."], "caution": "Some of these results are doubtful; see the notes after them.", "structure": {"cell": {"a": 10.1}, "sites": [["Sr", "24d", 0, 0.25, 0.25], ["Nb", "4a", 0, 0, 0], ["O", "8c", 0.25, 0.25, 0.25], ["O", "24e", 0.2092, 0, 0]], "relaxed_in": "r²SCAN", "starting_structure": "a calculated one from the Alexandria database", "slab": {"atoms": 90, "thickness_A": 17.5, "surface_cell": {"a": 7.13, "b": 12.39, "gamma": 89.7}}}, "values": {"mean_surface_energy_J_per_m2": 0.6, "ionisation_energy_eV": [2.45, 2.48], "electron_affinity_eV": [2.18, 2.2], "ionisation_energy_hse06_eV": [3.16, 3.2], "electron_affinity_hse06_eV": [1.83, 1.86], "work_function_eV": [2.45, 2.48], "mean_tensile_surface_stress_averaged_over_directions_N_per_m": 0.1, "outer_atoms_move_out_from_slab_middle_A": [{"Sr": -0.13}, {"Sr": -0.13}], "moment_within_spheres_of_topmost_atoms_μB": [{"Nb": 0.0}, {"Nb": 0.0}], "their_moment_within_spheres_in_the_crystal_μB": [{"Nb": 0.42}, {"Nb": 0.42}]}, "ground_state": {"method": "r²SCAN", "program": "dft", "energy_above_hull_meV_per_atom": 65, "magnetic_order": "antiferromagnetic"}, "notes_on_the_results": {"notes": ["Those differ slightly, which adds to the error of any difference between the runs, and can by itself fail a check.", "The slab has next to no gap. That may be because its faces have states of their own or charge passes between them, but also because its d or f electrons have filled other orbitals than in the crystal, so all its values are doubtful.", "HSE06 was run on a mesh that is coarse for a slab with no gap, so its band edges are less sure.", "The remaining notes are on the crystal's structure and ground state.", "A distortion to a lower symmetry strains the crystal by up to 0.6% and shifts atoms by up to 0.07 Å, which is averaged out in the structure that is given.", "Without a U, the gap in r²SCAN of a compound with moments on an open d shell can be several times too narrow."]}, "run_times": {"this_property": ["The learned potential PET-OMat, first guess at the structure, which DFT may not use (30 atoms): 9 s on 4 vCPUs (AMD EPYC).", "The learned potential PET-OMat, screening and relaxations of candidate slabs, 4 runs: from 68 s (at most 96 atoms, 1 face) to 3.6 min (at most 200 atoms, 2 faces) on 16 vCPUs (AMD EPYC), summing to 8.7 min.", "r²SCAN single point, 2 runs (spin-polarised, cell with vacuum): 17 min (90 atoms, 16 k-points) and 32 min (60 atoms, 64 k-points) on 16 vCPUs (AMD EPYC).", "r²SCAN single point, 2 runs (90 atoms, 64 k-points, spin-polarised, cell with vacuum): 24 to 26 min each on 32 vCPUs (AMD EPYC).", "r²SCAN single point, 13 runs: from 14 s (30 atoms, 72 k-points) to 5.5 min (90 atoms, 12 k-points, spin-polarised, cell with vacuum) on 16 vCPUs (AMD EPYC), summing to 24 min.", "r²SCAN relaxation in a fixed cell, with its SCF unconverged (60 atoms, 16 k-points, spin-polarised, cell with vacuum): 13 min on 16 vCPUs (AMD EPYC).", "r²SCAN relaxation in a fixed cell (60 atoms, 16 k-points, spin-polarised, cell with vacuum, 6 steps): 40 min on 32 vCPUs (AMD EPYC).", "r²SCAN relaxation in a fixed cell, 2 runs (36 k-points, spin-polarised, cell with vacuum, 6 steps): 70 min (60 atoms) and 2.1 h (90 atoms) on 16 vCPUs (AMD EPYC).", "r²SCAN relaxation in a fixed cell, 6 runs (spin-polarised, cell with vacuum): from 1.9 min (60 atoms, 8 k-points, 6 steps) to 8.5 min (90 atoms, 12 k-points, 7 steps) on 16 vCPUs (AMD EPYC), summing to 26 min.", "r²SCAN single point with band energies, 3 runs (spin-polarised): from 9 s (30 atoms, 32 k-points, bands at 1 k-point) to 8.8 min (90 atoms, 12 k-points, bands at 17 k-points, cell with vacuum) on 16 vCPUs (AMD EPYC), summing to 17 min.", "r²SCAN single point with band energies (30 atoms, 16 k-points, bands at 1 k-point, spin-polarised): 18 s on 4 vCPUs (AMD EPYC).", "HSE06 single point with band energies (30 atoms, 16 k-points, bands at 2 k-points, spin-polarised): 48 s on 16 vCPUs (AMD EPYC).", "HSE06 single point, 2 runs (60 atoms, 6 k-points, spin-polarised, cell with vacuum): 5.7 to 6.8 min each on 16 vCPUs (AMD EPYC).", "Together these used 140 vCPU-hours.", "These runs were for 3 cuts of its faces together."]}}